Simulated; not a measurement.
{"formula": "SrCaCuO2Cl2", "space_group": "I4mm", "property": "magnetic ground state among collinear orders", "method": {"name": "r²SCAN", "program": "dft", "known_error": "On insulators without a U in our tests, it told rightly whether a magnet has a net moment or is an antiferromagnet in 124 of 135, missed measured ordered moments by 0.4 μB on average, and gave an order to 9 of 22 that really have none. Its competing phases and elements may have used any of our builds. Put on one zero, their energies agreed within 0.13 meV per atom in nine of ten, but about one magnetic run in fifty ended in another state."}, "notes": ["The moments are spins alone, and a site's is that within a sphere whose radius is about 0.4 of its atom's shortest bond."], "caution": "Some of these results are doubtful; see the notes after them.", "values": {"magnetic_order": "antiferromagnetic", "kind_of_order_is_decided_in_this_method": true, "net_moment_μB_per_formula_unit": 0.0, "site_moments_μB": {"Cu": [0.5, -0.5]}, "list_of_orders": [{"order": "the ground state's order (spins opposed in all of the Cu–Cu pairs at 3.90 Å)", "energy_meV_per_magnetic_atom": -78}, {"order": "parallel spins (0.1 μB on Cu)", "energy_meV_per_magnetic_atom": 0}]}, "structure": {"cell": {"a": 3.901, "c": 15.577}, "sites": [["Sr", "2a", 0, 0, 0], ["Ca", "2a", 0, 0, 0.2083], ["Cu", "2a", 0, 0, 0.6126], ["O", "4b", 0, 0.5, 0.1126], ["Cl", "2a", 0, 0, 0.4249], ["Cl", "2a", 0, 0, 0.7877]], "relaxed_in": "r²SCAN", "starting_structure": "a calculated one from the Open Quantum Materials Database"}, "ground_state": {"method": "r²SCAN", "program": "dft", "energy_above_hull_meV_per_atom": 14}, "notes_on_the_results": {"notes": ["By their coarse meshes of k-points, the list's energies can be several meV off.", "Spins are opposed in all of the Cu–Cu pairs at 3.90 Å and in none at 5.52 Å. The spins form alternating (110) layers, 2.8 Å apart. The pairs that O bridges at over 140° are Cu–O–Cu at 3.90 Å (180°), all opposed.", "This is the lowest state found from seven collinear starts. The list's distances and energies, per Cu, are from rougher runs with fewer k-points, on the structure relaxed from parallel spins. With the two compared states relaxed and with the full k-points, this state lies 82 meV per Cu below the state without moments. In the list, the state at 0 is a metal.", "Without a U, the gap in r²SCAN of a compound with moments on an open d shell can be several times too narrow."]}}